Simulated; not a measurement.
{"material": "P6₃/mmc Ti₂AlN(0001) on I4/mmm Y₂BiO₂(103)", "family": "joints between two conductors", "design": {"substrate": "Y2BiO2", "film": "Ti2AlN", "fit": 1}, "method": "One abrupt interface between two stoichiometric slabs in vacuum, at 0 K, with the film strained to the substrate. Indices are on the axes of each space group's standard setting. Each crystal was relaxed beforehand in r²SCAN+rVV10 in VASP. The learned potential PET-MAD ranked its faces and endings, and with D3 chose the arrangement, and but for magnetic metals and some other magnets set the film's thinning and inner displacements and each slab's far face, which DFT holds as they are. r²SCAN+rVV10 in our DFT code (PAW, 480 eV, dipole correction) relaxed up to 6 Å on each side of the interface, and the same atoms of each slab alone, for up to three pairs of endings. The values are those of the pair with the highest work of separation less the cost of its two cuts, which is the potential's less what the bare slabs gain in DFT.", "check_against_measurements": {"summary": "The works were compared with published values for 30 pairs. The 6 pairs of solid elements, whose values rest on estimated surface energies, were 0.27 J/m² off (root mean square), but the 24 of a metal on a carbide, nitride or boride, mostly measured as liquid drops and then raised by 28% (the median by which the solid metals' calculated surface energies exceed their liquids' measured surface tensions), were 1.3 J/m² too high on average, and their differences hardly beat predicting none (1.15 against 1.26 J/m²). The work functions of 41 faces, nearly all of elements, were 0.31 eV off, and 0.11 eV too low on average. Works between other compounds, and the distance, are unchecked. About a fifth of the library was added after this comparison: most of its magnets, ordered alloys and semimetals, every crystal of over 24 atoms, and those with Pr, Nd or a noble gas.", "properties": {"work of separation": {"bar": "missed, with an error in a change of 1.18 J/m², against a bar of 0.45 and 1.44 for predicting no change", "least_change_taken_as_resolved": "1.45 J/m²"}, "contact potential": {"bar": "missed, with an error in a change of 0.41 eV, against a bar of 0.30 and 0.82 for predicting no change", "least_change_taken_as_resolved": "0.45 eV"}}}, "warnings": ["Nothing tests how far the two crystals would react in time, or whether this interface could be grown. Other faces, endings or oxygen contents can give very different values."], "substrate": {"formula": "Y2BiO2", "space_group": "I4/mmm", "lattice_lengths_A": [3.855, 3.855, 13.401], "face": "(103)", "cells_in_the_ending": 1, "outer_planes_before_relaxing": "O, Y₂Bi at 0.7 Å, O at 1.5 Å, O at 2.9 Å", "on_the_relaxed_bare_face": "each element's outermost atom lies at a depth of 0.0 Å for O, 0.7 Å for Y and 0.8 Å for Bi", "bare_work_function_eV": 3.69}, "film": {"formula": "Ti2AlN", "space_group": "P6_3/mmc", "lattice_lengths_A": [2.975, 2.975, 13.605], "face": "(0001)", "cells_in_the_ending": 1, "outer_planes_before_relaxing": "Ti, N at 1.2 Å, Ti at 2.3 Å", "on_the_relaxed_bare_face": "each element's outermost atom lies at a depth of 0.0 Å for Ti, 1.1 Å for N and 4.6 Å for Al", "note": "The lattice lengths are the unstrained crystal's, and the bare levels the strained film's.", "bare_work_function_eV": 4.87}, "fit": "9 cells of Ti₂AlN(0001) on 2 of Y₂BiO₂(103), with [4-510] along [010], in 68.2 Å² and 112 atoms; the film is strained by +1.7% and −2.7% in the plane and +0.4% along its normal", "values": {"work_of_separation_J_per_m2": 2.61, "shortest_distance_across_A": 2.08, "contact_potential_eV": 1.18}, "standard_errors": {}, "definitions": {"work_of_separation_J_per_m2": "The energy to part the interface into two relaxed slabs, with the film still strained.", "shortest_distance_across_A": "The shortest distance between an atom of the substrate and one of the film.", "contact_potential_eV": "The film's work function less the substrate's, on the bare faces that join."}, "search": ["the learned potential PET-MAD, with D3's dispersion, relaxed 32 placings of 2 pairs of endings, and has a work of separation of 3.05 J/m² for this one", "Y₂BiO₂ ends, before relaxing and in one cell of its face, in O, Y₂Bi at 0.7 Å, O at 1.5 Å, O at 2.9 Å", "Ti₂AlN ends, before relaxing and in one cell of its face, in Ti, N at 1.2 Å, Ti at 2.3 Å"], "other_endings": ["in the same DFT with Ti₂AlN ending in Al, Ti at 2.2 Å, which ranks 1.11 J/m² behind: contact potential +0.39 eV and work of separation 1.50 J/m², with a bare work function of 4.07 eV for Ti₂AlN and Al–O nearest across (its joined cell's furthest atom, of Bi, moved 0.46 Å)"], "bonding": "shortest distance across 2.08 Å (Ti–O, the film's atom first); contacts within 1.17 times their covalent radii and 0.7 Å of both atoms' shortest: Ti–O 8.8 per nm² at 2.08–2.37 Å, Ti–Bi 8.8 per nm² at 2.79–3.31 Å, Ti–Y 4.4 per nm² at 2.91–3.56 Å", "structure": {"cell_A": [[-7.71, 0.0, 0.0], [-1.928, -8.851, 0.0], [0.0, 0.0, 38.4]], "symbols": "O Y Bi Y O O Y Bi Y O O Y Bi Y O O Y Bi Y O O Y Bi Y O O Y Bi Y O O Y Bi Y O O Y Bi Y O Al Ti N Ti Al Ti N Ti Al Ti N Ti Al Ti N Ti Al Ti N Ti Al Ti N Ti Al Ti N Ti Al Ti N Ti Al Ti N Ti Al Ti N Ti Al Ti N Ti Al Ti N Ti Al Ti N Ti Al Ti N Ti Al Ti N Ti Al Ti N Ti Al Ti N Ti Al Ti N Ti", "substrate_atoms": 40, "positions_from_the_learned_potential_A": [[-5.78, -5.18, 7.45], [-3.86, -4.35, 8.14], [-5.8, -1.41, 8.25], [-5.78, -7.22, 8.32], [-3.86, -6.39, 8.95], [-5.78, -7.57, 10.45], [-3.86, -6.74, 11.19], [-5.78, -3.82, 11.14], [-3.86, -0.84, 11.15], [-7.71, -8.84, 11.88], [-3.85, -1.36, 13.34], [-5.78, -0.52, 14.03], [-5.85, -6.53, 14.18], [-3.86, -3.51, 13.96], [-5.78, -2.65, 14.75], [-3.89, -4.13, 16.15], [-5.75, -3.14, 16.87], [-3.62, -0.43, 17.19], [-3.92, -6.25, 16.79], [-5.43, -5.0, 18.33], [-1.93, -5.18, 7.45], [-7.71, -4.35, 8.14], [-1.94, -1.41, 8.25], [-1.93, -7.22, 8.32], [-7.71, -6.39, 8.95], [-1.93, -7.57, 10.45], [-7.71, -6.74, 11.19], [-1.93, -3.82, 11.14], [-7.71, -0.84, 11.15], [-3.86, -8.84, 11.88], [-7.71, -1.35, 13.34], [-1.93, -0.53, 14.04], [-1.94, -6.5, 14.15], [-7.7, -3.5, 13.98], [-1.92, -2.67, 14.75], [-7.68, -4.11, 16.26], [-1.96, -3.3, 16.85], [-7.45, -0.22, 17.22], [-7.83, -6.23, 16.77], [-2.1, -5.44, 18.09], [-2.63, -4.03, 30.95], [-3.12, -2.38, 28.72], [-4.25, -3.69, 27.55], [-2.61, -4.02, 26.38], [-3.09, -2.37, 24.17], [-2.61, -4.01, 21.97], [-4.25, -3.69, 20.84], [-3.13, -2.33, 19.69], [-1.99, -1.08, 30.95], [-4.4, -8.28, 28.72], [-3.61, -0.74, 27.55], [-1.96, -1.07, 26.38], [-4.38, -8.27, 24.17], [-1.96, -1.05, 21.95], [-3.62, -0.71, 20.77], [-4.37, -8.27, 19.62], [-7.56, -3.05, 30.95], [-0.33, -1.4, 28.72], [-1.47, -2.71, 27.55], [-7.53, -3.03, 26.38], [-0.31, -1.39, 24.17], [-7.54, -3.04, 21.97], [-1.49, -2.72, 20.84], [-0.35, -1.49, 19.64], [-3.28, -6.98, 30.95], [-3.76, -5.33, 28.72], [-4.9, -6.64, 27.55], [-3.25, -6.97, 26.38], [-3.73, -5.32, 24.17], [-3.24, -6.98, 21.94], [-4.87, -6.63, 20.79], [-3.73, -5.29, 19.61], [-6.92, -0.1, 30.95], [-1.62, -7.3, 28.72], [-2.75, -8.61, 27.55], [-6.89, -0.08, 26.38], [-1.59, -7.29, 24.17], [-6.89, -0.08, 21.91], [-2.73, -8.61, 20.74], [-1.62, -7.21, 19.51], [-4.78, -2.07, 30.95], [-5.26, -0.42, 28.72], [-6.4, -1.72, 27.55], [-4.75, -2.05, 26.38], [-5.23, -0.4, 24.17], [-4.75, -2.03, 21.96], [-6.4, -1.73, 20.79], [-5.3, -0.41, 19.55], [-8.2, -6.0, 30.95], [-0.97, -4.35, 28.72], [-2.11, -5.66, 27.55], [-8.17, -5.98, 26.38], [-0.95, -4.34, 24.17], [-8.17, -6.0, 21.94], [-2.12, -5.66, 20.83], [-1.03, -4.39, 19.63], [-6.06, -7.97, 30.95], [-6.54, -6.32, 28.72], [-7.68, -7.62, 27.55], [-6.03, -7.95, 26.38], [-6.52, -6.31, 24.17], [-6.04, -7.95, 21.93], [-7.69, -7.62, 20.74], [-6.49, -6.26, 19.63], [-5.42, -5.02, 30.95], [-5.9, -3.37, 28.72], [-7.04, -4.67, 27.55], [-5.39, -5.0, 26.38], [-5.88, -3.36, 24.17], [-5.38, -5.02, 21.98], [-7.06, -4.7, 20.82], [-5.9, -3.44, 19.76]], "relaxed_positions_A": [[-5.78, -5.18, 7.45], [-3.86, -4.35, 8.14], [-5.8, -1.41, 8.25], [-5.78, -7.22, 8.32], [-3.86, -6.39, 8.95], [-5.78, -7.57, 10.45], [-3.86, -6.74, 11.19], [-5.78, -3.82, 11.14], [-3.86, -0.84, 11.15], [-7.71, -8.84, 11.88], [-3.85, -1.32, 13.33], [-5.78, -0.47, 14.03], [-5.81, -6.46, 14.13], [-3.85, -3.46, 13.96], [-5.78, -2.61, 14.73], [-3.86, -4.06, 16.15], [-5.75, -3.13, 16.84], [-3.66, -0.31, 17.14], [-3.84, -6.21, 16.73], [-5.48, -5.08, 18.24], [-1.93, -5.18, 7.45], [-7.71, -4.35, 8.14], [-1.94, -1.41, 8.25], [-1.93, -7.22, 8.32], [-7.71, -6.39, 8.95], [-1.93, -7.57, 10.45], [-7.71, -6.74, 11.19], [-1.93, -3.82, 11.14], [-7.71, -0.84, 11.15], [-3.86, -8.84, 11.88], [-7.71, -1.3, 13.34], [-1.93, -0.48, 14.03], [-1.95, -6.42, 14.06], [-7.7, -3.46, 13.96], [-1.91, -2.62, 14.74], [-7.68, -4.08, 16.19], [-1.93, -3.24, 16.84], [-7.5, -0.17, 17.23], [-7.82, -6.19, 16.68], [-2.05, -5.38, 18.0], [-2.63, -4.05, 30.96], [-3.11, -2.4, 28.73], [-4.25, -3.71, 27.56], [-2.6, -4.04, 26.39], [-3.08, -2.39, 24.18], [-2.63, -4.05, 21.96], [-4.26, -3.7, 20.82], [-3.15, -2.34, 19.7], [-1.99, -1.1, 30.96], [-4.39, -8.3, 28.73], [-3.6, -0.76, 27.56], [-1.96, -1.09, 26.39], [-4.37, -8.29, 24.18], [-1.99, -1.07, 21.94], [-3.64, -0.72, 20.76], [-4.36, -8.28, 19.57], [-7.55, -3.07, 30.96], [-0.33, -1.42, 28.73], [-1.46, -2.73, 27.56], [-7.52, -3.05, 26.39], [-0.3, -1.41, 24.18], [-7.54, -3.05, 21.95], [-1.51, -2.74, 20.82], [-0.36, -1.5, 19.61], [-3.27, -7.0, 30.96], [-3.75, -5.35, 28.73], [-4.89, -6.66, 27.56], [-3.24, -6.99, 26.39], [-3.73, -5.34, 24.18], [-3.24, -7.0, 21.91], [-4.87, -6.65, 20.76], [-3.76, -5.29, 19.58], [-6.91, -0.12, 30.96], [-1.61, -7.32, 28.73], [-2.75, -8.63, 27.56], [-6.88, -0.1, 26.39], [-1.59, -7.31, 24.18], [-6.9, -0.1, 21.9], [-2.74, -8.63, 20.72], [-1.63, -7.19, 19.47], [-4.77, -2.08, 30.96], [-5.25, -0.43, 28.73], [-6.39, -1.74, 27.56], [-4.74, -2.07, 26.39], [-5.23, -0.42, 24.18], [-4.78, -2.05, 21.96], [-6.42, -1.73, 20.76], [-5.3, -0.43, 19.55], [-8.2, -6.02, 30.96], [-0.97, -4.37, 28.73], [-2.11, -5.68, 27.56], [-8.17, -6.0, 26.39], [-0.94, -4.36, 24.18], [-8.19, -6.02, 21.93], [-2.13, -5.66, 20.79], [-1.05, -4.39, 19.61], [-6.05, -7.99, 30.96], [-6.54, -6.34, 28.73], [-7.67, -7.64, 27.56], [-6.03, -7.97, 26.39], [-6.51, -6.32, 24.18], [-6.06, -7.96, 21.91], [-7.71, -7.64, 20.71], [-6.5, -6.27, 19.61], [-5.41, -5.03, 30.96], [-5.89, -3.38, 28.73], [-7.03, -4.69, 27.56], [-5.38, -5.02, 26.39], [-5.87, -3.37, 24.18], [-5.39, -5.04, 21.97], [-7.07, -4.73, 20.79], [-5.91, -3.45, 19.73]], "largest_force_eV_per_A": 0.057}, "run_times": ["structure search with the learned potential PET-MAD and D3 (112 atoms): 115 s on 16 vCPUs (Intel Xeon).", "r²SCAN+rVV10 relaxation of a slab in our DFT code, 5 runs (40 to 112 atoms): 29 to 455 s each on 16 vCPUs (AMD EPYC, Intel Xeon).", "r²SCAN+rVV10 single point of a slab in our DFT code, 5 runs (40 to 112 atoms): 41 to 145 s each on 16 vCPUs (AMD EPYC, Intel Xeon)."]}